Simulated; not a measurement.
{"title": "Ag dissolved in NbC", "series": ["Ag in conducting carbides, between the sites", "Ag in conducting carbides, on a metal's site", "Ag in conducting carbides, on a non-metal's site", "Guests in NbC, between the sites", "Guests in NbC, on the C site", "Guests in NbC, on the Nb site"], "method": "Plane-wave PAW DFT in our DFT code, in a neutral periodic cell of the ideal crystal, of fixed size, at 0 K, with no zero-point energy or spin–orbit coupling. The learned potential PET-OMat-S 1.0 proposed starting structures, and gives none of the values. r²SCAN relaxed them with quicker settings: a 2×2×2 k-mesh, a smearing of 0.2 eV, coarser grids, larger cores for a host's late metals, and plane waves that fade out around 390 eV. r²SCAN's energies are single points at those structures, on a 5×5×5 mesh (interpolated from a coarser one) with that cutoff at 450 eV and a search for lower electronic and magnetic states, and are extrapolated from a smearing of 0.1 eV to none. PBEsol, RPBE and optB86b-vdW gave single points on the coarse mesh, with spin only where r²SCAN has moments and with those structures stretched to each one's own lattice, and take r²SCAN's correction for the mesh.", "definitions": "A solution energy is that of putting one guest atom in the crystal, and is positive where that costs energy. The guest comes from face-centred cubic Ag. A removed host atom goes to a reservoir at either of two limits. Each is where the host meets that pure element (body-centred cubic Nb; diamond) or, if that comes first, where the other element's vacancies cost nothing. Each method has its own limits, which are named as in r²SCAN. These are outer bounds, which ignore antisites, the host's other compounds and any that the guest would form. A relaxation volume is by how much the defect would swell a free crystal, from the cell's pressure. The strain energy is roughly what that swelling would take off the solution energy, and hasn't been taken off. A route's highest saddle includes the making of any vacancy, and so is its activation energy in equilibrium, along its easiest direction. Routes and sites that aren't listed aren't compared, and may be lower.", "known_errors": "These solution energies haven't been checked against measurements. Interstitials' barriers in compounds haven't been checked against measurements. In compounds, activation energies were on average 51% off the measured ones, and 9 of 10 were too high. That misses our mark for the values. In tests, a final mesh 1.6 times as dense moved 9 solution energies by 0.03 eV on average (0.9% of their size, and 0.06 eV at most). Cells of twice the size moved 15 solution energies by 0.05 eV on average (1.4% of their size, and 0.19 eV at most). VASP in our DFT code's place moved 9 solution energies by 0.01 eV on average (0.3% of their size, and 0.03 eV at most).", "doubts": ["Some of these results are doubtful; see the notes after them."], "host": {"name": "NbC", "structure": "rock salt", "space_group": "Fm-3m (225)", "r²SCAN lattice constants, Å": [4.482, 4.482, 4.482], "r²SCAN bulk modulus, GPa": 311, "supercell": "128 sites, at least 12.68 Å from their images", "formation energy, eV per atom": {"r²SCAN": -0.69, "PBEsol": -0.63, "RPBE": -0.61, "optB86b-vdW": -0.65}, "r²SCAN mean Bader charges, e": {"Nb": 1.85, "C": -1.85}, "r²SCAN chemical potentials, in eV from the pure elements'": {"Nb-rich (where C vacancies cost nothing)": {"Nb": -1.32, "C": -0.06}, "C-rich": {"Nb": -1.38, "C": 0.0}}}, "sites": {"on the Nb site": {"solution energy, eV": {"against pure Nb": {"r²SCAN": 5.85, "PBEsol": 6.01, "RPBE": 5.81, "optB86b-vdW": 5.9}, "Nb-rich (where C vacancies cost nothing)": {"r²SCAN": 4.52, "optB86b-vdW": 4.72}, "C-rich": {"r²SCAN": 4.46, "optB86b-vdW": 4.6}}, "agreement": "r²SCAN, PBEsol, RPBE and optB86b-vdW put its value against pure Nb from 5.81 to 6.01 eV, a spread of 3% of r²SCAN's value.", "in r²SCAN": {"guest's nearest atoms' distances, Å": {"C": [2.34, 2.34, 2.34, 2.36, 2.36, 2.36]}, "guest's Bader charge, e": 0.49, "guest's Bader volume, Å³": 13.1, "guest's moment, μB": 0.0, "relaxation volume, Å³": 3.1, "those distances in the perfect crystal, Å": {"C": [2.24, 2.24, 2.24, 2.24, 2.24, 2.24]}, "guest's distance from the site, Å": 0.03, "largest move of a host atom, Å": 0.12, "strain energy of the fixed cell, eV": 0.01, "atoms around the guest (x y z from it, Å)": "C 0.01 -2.34 0.01; C -2.34 0.02 0.01; C 0.01 0.01 -2.34; C 0.02 0.02 2.36; C 2.36 0.02 0.02; C 0.02 2.36 0.02; Nb -2.22 -2.22 0.03; Nb 0.03 -2.22 -2.22; Nb -2.22 0.03 -2.23; Nb -2.20 2.26 0.00; Nb 2.26 0.00 -2.20; Nb 0.00 2.26 -2.20; Nb -2.20 0.00 2.26; Nb 0.00 -2.20 2.26; Nb 2.26 -2.20 0.00; Nb 2.23 0.04 2.23; Nb 0.03 2.24 2.23; Nb 2.24 2.24 0.03"}}, "on the C site": {"solution energy, eV": {"against pure C": {"r²SCAN": 4.85, "PBEsol": 4.65, "RPBE": 4.72, "optB86b-vdW": 4.7}, "Nb-rich (where C vacancies cost nothing)": {"r²SCAN": 4.79, "optB86b-vdW": 4.57}, "C-rich": {"r²SCAN": 4.85, "optB86b-vdW": 4.7}}, "agreement": "r²SCAN, PBEsol, RPBE and optB86b-vdW put its value against pure C from 4.65 to 4.85 eV, a spread of 4% of r²SCAN's value.", "in r²SCAN": {"guest's nearest atoms' distances, Å": {"Nb": [2.51, 2.52, 2.52, 2.52, 2.52, 2.52], "C": [3.18, 3.18, 3.18, 3.18, 3.18, 3.18, 3.18, 3.18, 3.18, 3.18, 3.18, 3.18]}, "guest's Bader charge, e": -0.71, "guest's Bader volume, Å³": 16.5, "guest's moment, μB": 0.0, "relaxation volume, Å³": 14.1, "those distances in the perfect crystal, Å": {"Nb": [2.24, 2.24, 2.24, 2.24, 2.24, 2.24]}, "guest's distance from the site, Å": 0.0, "largest move of a host atom, Å": 0.27, "strain energy of the fixed cell, eV": 0.13, "atoms around the guest (x y z from it, Å)": "Nb -2.51 0.00 0.00; Nb 2.51 0.00 0.00; Nb 0.00 0.00 2.51; Nb 0.00 -2.52 0.00; Nb 0.00 2.52 0.00; Nb 0.00 0.00 -2.52; C -2.25 0.00 2.25; C -2.25 2.25 0.00; C 0.00 2.25 -2.25; C 2.25 0.00 -2.25; C 2.25 -2.25 0.00; C 0.00 -2.25 2.25; C 2.25 2.25 0.00; C -2.25 0.00 -2.25; C -2.25 -2.25 0.00; C 2.25 0.00 2.25; C 0.00 2.25 2.25; C 0.00 -2.25 -2.25"}}, "added, as an interstitial": {"solution energy, eV": {"r²SCAN": 8.97, "PBEsol": 8.56, "RPBE": 8.62, "optB86b-vdW": 8.7}, "agreement": "r²SCAN, PBEsol, RPBE and optB86b-vdW put it from 8.56 to 8.97 eV, a spread of 5% of r²SCAN's value.", "in r²SCAN": {"form": "The guest is on a site of C, 0.06 Å from its centre. An atom of C (2.2 Å from the guest) lies off the sites, 1.5 Å from an atom of C.", "guest's nearest atoms' distances, Å": {"C": [2.19], "Nb": [2.49, 2.49, 2.54, 2.54, 2.54, 2.59]}, "guest's Bader charge, e": -0.58, "guest's Bader volume, Å³": 15.6, "guest's moment, μB": 0.0, "relaxation volume, Å³": 21.4, "atoms around the guest (x y z from it, Å)": "C 1.57 1.07 1.07; Nb -0.07 -2.49 0.03; Nb -0.07 0.03 -2.49; Nb -2.54 0.03 0.03; Nb -0.10 0.11 2.53; Nb -0.10 2.53 0.10; Nb 2.57 -0.20 -0.21; C 2.20 0.18 2.10; C 2.20 2.11 0.18; C -0.05 -2.22 -2.22; C -0.03 -2.19 2.26; C -0.03 2.26 -2.19; C -2.28 -2.22 0.03; C -2.28 0.03 -2.22; C 2.22 -2.29 0.00; C 2.22 0.00 -2.29; C -2.29 0.04 2.28; C -2.29 2.28 0.04; C -0.10 2.38 2.38", "strain energy of the fixed cell, eV": 0.31}}}, "compared": {"Nb-rich (where C vacancies cost nothing)": {"lowest of these sites": {"r²SCAN": "Nb site", "optB86b-vdW": "C site"}, "each route's highest saddle over the guest on its lowest site, or in a pair with a vacancy where that lies lower, eV": {"as an interstitial": {"r²SCAN": 7.48, "optB86b-vdW": 7.49}, "by Nb vacancies": {"r²SCAN": 6.55, "optB86b-vdW": 6.97}, "by C vacancies": {"r²SCAN": 3.4, "optB86b-vdW": 3.1}}, "such a pair's depth under the lowest site, with its vacancy paid for and with no clusters, eV": {"on C sites": {"r²SCAN": -0.27, "optB86b-vdW": 0.01}}, "lowest of these routes": {"r²SCAN": "by C vacancies", "optB86b-vdW": "by C vacancies"}}, "C-rich": {"lowest of these sites": {"r²SCAN": "Nb site", "optB86b-vdW": "Nb site"}, "each route's highest saddle over the guest on its lowest site, eV": {"as an interstitial": {"r²SCAN": 7.54, "optB86b-vdW": 7.46}, "by Nb vacancies": {"r²SCAN": 6.49, "optB86b-vdW": 6.69}, "by C vacancies": {"r²SCAN": 3.58, "optB86b-vdW": 3.32}}, "lowest of these routes": {"r²SCAN": "by C vacancies", "optB86b-vdW": "by C vacancies"}}}, "notes_on_the_results": {"doubts": ["In PBEsol and RPBE, unlike r²SCAN, this ideal crystal would gain by forming vacancies or its elements at any chemical potentials, so they have no values at the limits. In PBEsol that may come only from a slight distortion of the perfect supercell.", "The route as an interstitial has doubts, which its own record lists.", "The route by Nb vacancies has doubts, which its own record lists.", "The route by C vacancies has doubts, which its own record lists."]}, "run_times": ["r²SCAN relaxation of the perfect supercell, in our DFT code (128 atoms): 99 s on 16 vCPUs (AMD EPYC).", "r²SCAN single points at the full cutoff, on the fine mesh with a search for lower electronic states, and on the coarse mesh, in our DFT code (128 atoms): 531 s on 16 vCPUs (AMD EPYC).", "single points in PBEsol, RPBE, optB86b-vdW, in our DFT code (128 atoms): 107 s on 8 vCPUs (AMD EPYC).", "relaxations of a reference crystal or molecule in each functional, in our DFT code, 8 runs (1 to 8 atoms): 4 to 16 s each on 8 vCPUs (AMD EPYC, Intel Xeon).", "a search for single sites' forms with the learned potential PET-OMat-S 1.0, which only proposes structures, 2 runs (128 atoms): 66 to 76 s each on 4 vCPUs (Intel Xeon).", "r²SCAN relaxations of one site, in our DFT code, 2 runs (128 atoms): 59 to 110 s each on 8 vCPUs (AMD EPYC).", "r²SCAN single points at the full cutoff, on the fine mesh with a search for lower electronic states, and on the coarse mesh, in our DFT code, 7 runs (128 to 129 atoms): 30 to 55 s each on one H100.", "single points in PBEsol, RPBE, optB86b-vdW, in our DFT code, 3 runs (128 to 129 atoms): 12 to 30 s each on one H100.", "a search for forms and paths with the learned potential PET-OMat-S 1.0, which only proposes structures (129 atoms): 1,114 s on 8 vCPUs (AMD EPYC).", "a stretch of the search for the lowest path, which is many r²SCAN relaxations and elastic bands, in our DFT code (129 atoms): 156 s on one H100.", "single points in HSE06, in our DFT code (129 atoms): 58 s on one H100."]}